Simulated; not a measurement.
{"formula": "CrFe2", "space_group": "P-3m1", "property": "relaxed structure and formation energy", "method": {"name": "r²SCAN", "program": "dft", "known_error": "On magnetic metals in our tests, it missed measured formation enthalpies by 0.08 eV per atom and volumes by 2% on average. Its competing phases and elements may have used any of our builds. Put on one zero, their energies agreed within 0.13 meV per atom in nine of ten, but about one magnetic run in fifty ended in another state."}, "notes": ["A learned potential took the relaxation's first steps, and DFT finished it. No distortion of lower symmetry was looked for, except any that an order of spins or orbitals brings, so the crystal may be unstable against one.", "The hull is built from a list of measured and predicted phases of these elements, in the same method. Most of those were relaxed by a learned potential and then loosely by DFT, which in a few left the potential's cell as it was.", "In our tests the cohesive energies of 22 transition metals missed by 0.4 eV per atom on average, and a compound carries its elements' errors in proportion.", "The states at the Fermi level are averaged over about 0.1 eV.", "The formation energy is relative to antiferromagnetic bcc Cr and ferromagnetic bcc Fe.", "r²SCAN puts the magnetic metals Cr, Fe and Co too low in energy beside many of their compounds, so one that has been made can seem unstable, most of all where that element is among its competing phases. In our tests, the formation energies of CoSb, Co₂P, Zr₂Co, HfCo₂, FeGe, FeSi and Cr₃Si lay about 0.1 to 0.2 eV per atom above measured ones, but those of Pt's alloys with Cr or Fe (CrPt₃, FePt, FePt₃ and Fe₃Pt) lay about as far below.", "r²SCAN can give a metal moments that are too large, or that the real one lacks, and can choose the wrong order."], "caution": "Some of these results are doubtful; see the notes after them.", "structure": {"cell": {"a": 4.038, "c": 2.432}, "sites": [["Cr", "1a", 0, 0, 0], ["Fe", "2d", "1/3", "2/3", 0.3318]], "relaxed_in": "r²SCAN", "before_relaxation": {"source": "a calculated one from the Alexandria database", "space_group": "P-3m1", "cell": {"a": 4.024, "c": 2.428}, "sites": [["Cr", "1a", 0, 0, 0], ["Fe", "2d", "1/3", "2/3", 0.332]]}}, "values": {"formation_energy_eV_per_atom": 0.19, "energy_above_hull_meV_per_atom": 190, "cohesive_energy_eV_per_atom": 4.08, "band_gap_eV": 0.0, "states_at_fermi_level_per_eV_per_atom": 0.81, "unenhanced_sommerfeld_coefficient_mJ_per_K2_per_mol_of_atoms": 1.91, "density_g_per_cm3": 7.91, "volume_Å3_per_atom": 11.45, "magnetic_order": "ferrimagnetic", "kind_of_order_is_decided_in_this_method": true, "net_moment_μB_per_formula_unit": 4.06, "dimensions_of_bonding": 3, "is_polar": false, "nearest_neighbours_Å": {"Cr–Cr": 2.43, "Fe–Fe": 2.43}, "neighbours": {"Cr": "2 Cr at 2.43 Å and 12 Fe (6 at 2.47 and 6 at 2.84 Å)", "Fe": "8 Fe (2 at 2.43, 3 at 2.47 and 3 at 2.84 Å) and 6 Cr (3 at 2.47 and 3 at 2.84 Å)"}, "lowest_mixture_of_other_formulas": [{"formula": "Fe", "share_of_atoms": 0.667}, {"formula": "Cr", "share_of_atoms": 0.333}], "energy_above_that_mixture_meV_per_atom": 190}, "notes_on_the_results": {"notes": ["Learned potentials relaxed some other structures of this formula and put them higher, and DFT didn't calculate them, so one may still be lower. The nearest is in space group Immm, and is estimated to lie about 50 meV per atom higher.", "The relaxed crystal is itself among the listed phases, one from Alexandria."]}, "run_times": {"relaxation_and_ground_state": ["The learned potential PET-OMat, first guess at the structure, which DFT may not use (3 atoms): 8 s on 4 vCPUs (AMD EPYC).", "r²SCAN single point, 5 runs (spin-polarised): from 8 s (3 atoms, 288 k-points) to 2.2 min (6 atoms, 800 k-points, light settings) on 4 vCPUs (AMD EPYC), summing to 6.8 min.", "r²SCAN relaxation, 3 runs (3 atoms, 1,125 k-points, spin-polarised, 7 steps): 13 to 24 s each on 4 vCPUs (AMD EPYC), summing to 55 s.", "r²SCAN relaxation, 7 runs (spin-polarised): from 12 s (6 atoms, 648 k-points, 8 steps) to 60 s (12 atoms, 288 k-points, 11 steps) on 16 vCPUs (AMD EPYC), summing to 3.3 min.", "r²SCAN single point, 12 runs: from 7 s (3 atoms, 1,600 k-points, light settings) to 23 s (6 atoms, 1,152 k-points, spin-polarised) on 4 vCPUs (AMD EPYC), summing to 2.5 min.", "r²SCAN single point, 5 runs (spin-polarised): from 9 s (6 atoms, 800 k-points, light settings) to 33 s (12 atoms, 675 k-points) on 16 vCPUs (AMD EPYC), summing to 89 s.", "r²SCAN single point with band energies (3 atoms, 6,561 k-points, bands at 642 k-points, spin-polarised): 14 s on 16 vCPUs (AMD EPYC).", "Together these used 2.0 vCPU-hours."]}}